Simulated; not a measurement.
{"formula": "La21Mn8C12Sb7", "space_group": "Fm-3m", "property": "a calculation that gave no result", "of": {"calculation": "magnetocrystalline anisotropy", "settings": {"functional": "r2SCAN", "self-consistent": false}}, "method": {"name": "magnetocrystalline anisotropy, for the crystal as relaxed in r²SCAN", "program": "dft"}, "notes": ["The remaining notes are on the crystal's structure and ground state.", "r²SCAN can give a metal moments that are too large, or that the real one lacks, and can choose the wrong order."], "caution": "The crystal's structure or ground state is in some doubt; see the notes after the results.", "structure": {"cell": {"a": 16.609}, "sites": [["La", "4a", 0, 0, 0], ["La", "32f", 0.1369, 0.1369, 0.1369], ["La", "48i", 0.5, 0.1702, 0.1702], ["Mn", "32f", 0.3065, 0.3065, 0.3065], ["C", "48g", 0.1043, 0.25, 0.25], ["Sb", "4b", 0.5, 0.5, 0.5], ["Sb", "24e", 0.2065, 0, 0]], "relaxed_in": "r²SCAN", "starting_structure": "a measured one from the Crystallography Open Database"}, "ground_state": {"method": "r²SCAN", "program": "dft", "energy_above_hull_meV_per_atom": 0, "magnetic_order": "antiferromagnetic"}, "notes_on_the_results": {"notes": ["The anisotropy is not settled, since spin–orbit coupling cants the spins or mixes the levels too strongly for second variation to hold. Second variation gives K = −0.59 MJ/m³, which isn't given as a value. Spin–orbit coupling is added to the collinear state by second variation. In r²SCAN the spin moments within atomic spheres are Mn ±2.38; C ±0.18 and 0.00 μB. The finest k-mesh has 600 points, with 589 empty bands and a smearing of 0.1 eV.", "The remaining notes are on the crystal's structure and ground state.", "In its magnetic order, a distortion strains the crystal by up to 0.3% and shifts atoms by up to 0.04 Å, which is averaged out in the structure that is given."]}, "run_times": {"this_calculation": ["r²SCAN single point with force-theorem magnetic anisotropy, 2 runs (48 atoms, 75 k-points, spin-polarised): 33 min and 2.1 h (600-point k-mesh for the non-self-consistent bands) on 16 vCPUs (AMD EPYC).", "pymatgen, Ewald sums of magnetic dipoles: 2 s on 4 vCPUs (AMD EPYC).", "Together these used 43 vCPU-hours."]}}